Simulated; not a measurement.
{"formula": "ZnFe2O4", "space_group": "Fd-3m", "property": "the band gap as a Kohn–Sham gap plus an explicit derivative discontinuity", "method": {"name": "the GLLB-SC potential, starting from the crystal as relaxed in r²SCAN+U (U = 2.5 eV on Fe)", "program": "GPAW 26.7.0", "run_in": "GLLB-SC", "in_general": "Kuisma and colleagues' potential (2010) models exact exchange, and jumps when an electron is added. It runs self-consistently on the ground state's structure, in any antiferromagnetic order, without spin–orbit coupling. Against measured gaps (Tran and Blaha's list, 2017), at measured cells, ours err by 0.35 eV without bias for 29 common s–p semiconductors. They average 0.8 eV too high for 19 wide-gap insulators, and 0.9 too low for four copper(I) compounds. GPAW gives the levels and the discontinuity, and our own scripts find the band edges. Any check in JDFTx uses pseudopotentials from an atomic solver of our own, since it can't read GPAW's files.", "caveats": ["GLLB-SC is erratic for antiferromagnets. In our tests Fe₂O₃'s gap lay 2.8 eV over the measured one, and those of MnO, Cr₂O₃, CoO and NiO 0.3 to 1.3 under."]}, "notes": ["GLLB-SC is erratic for antiferromagnets. In our tests Fe₂O₃'s gap lay 2.8 eV over the measured one, and those of MnO, Cr₂O₃, CoO and NiO 0.3 to 1.3 under. Where a second program found a gap too, that differed from GPAW's by up to 0.9 eV."], "values": {"band_gap_in_GLLB-SC_in_eV": 4.49, "excess_of_the_least_direct_gap_over_the_band_gap_in_GLLB-SC_in_eV": 0.09}, "structure": {"origin_choice": 2, "cell": {"a": 8.449}, "sites": [["Zn", "8a", 0.125, 0.125, 0.125], ["Fe", "16d", 0.5, 0.5, 0.5], ["O", "32e", 0.26, 0.26, 0.26]], "relaxed_in": "r²SCAN+U (U = 2.5 eV on Fe)", "starting_structure": "a measured one from the Crystallography Open Database"}, "notes_on_the_results": {"notes": ["Band gap in GLLB-SC, by GPAW, on the structure and in the magnetic order that r²SCAN+U gave: 4.49 eV, indirect. The least direct gap is 4.58 eV. That is in the zone of the magnetic cell, which is twice as large as the crystal's primitive cell and folds its bands.", "The Kohn–Sham levels lie 3.64 eV apart, and the derivative discontinuity raises the empty ones by 0.84 eV.", "Band gap in r²SCAN+U itself, by our DFT code in the ground state: 1.89 eV, indirect.", "Moments within atomic spheres in GLLB-SC: Fe 4.50 μB (r²SCAN+U has 4.01), O 0.10 μB (r²SCAN+U has 0.10 to 0.28)."]}, "run_times": {"this_calculation": ["GPAW, GLLB-SC ground state and band-edge search (28 atoms, 36 k-points, spin-polarised): 31 min on 16 vCPUs (Intel Xeon)."]}}